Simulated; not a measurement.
{"formula": "Ni2W(CN)8", "space_group": "I4/mcm", "property": "surface energy and band edges", "of": {"face": "(1 1 0)", "terminations": ["Ni, with 4 N at 0.08 Å beneath it as cut", "4 C, with 4 N at 0.89 Å beneath it as cut"]}, "method": {"name": "r²SCAN on a slab", "program": "dft"}, "notes": ["The cut breaks 4.1 W–C (2.14 Å) bonds per nm², for the two new faces together.", "The slab's two sides differ, so its energy and stress are their means, and any pair of numbers is in the order of the terminations.", "The slab is bare and stoichiometric. A learned potential (PET-OMat) chose its cut.", "The values leave out spin–orbit coupling.", "The remaining notes are on the crystal's structure and ground state.", "The gap in r²SCAN is typically 20 to 30% too narrow, by our tests."], "caution": "Some of these results are doubtful; see the notes after them.", "structure": {"cell": {"a": 10.865, "c": 12.64}, "sites": [["Ni", "8h", 0.1852, 0.6852, 0], ["W", "4a", 0, 0, 0.25], ["C", "32m", 0.0658, 0.1492, 0.3452], ["N", "32m", 0.1061, 0.2252, 0.3992]], "relaxed_in": "r²SCAN", "starting_structure": "a measured one from the Crystallography Open Database", "slab": {"atoms": 114, "thickness_A": 23.0, "surface_cell": {"a": 9.95, "b": 9.95, "gamma": 101.1}}}, "values": {"mean_surface_energy_J_per_m2": null, "ionisation_energy_eV": null, "electron_affinity_eV": null}, "ground_state": {"method": "r²SCAN", "program": "dft", "energy_above_hull_meV_per_atom": 420, "magnetic_order": "none"}, "notes_on_the_results": {"notes": ["As cut, the slab has an electric field inside, from a polar cut or from charge that passes between its sides, and it wasn't relaxed. Another termination of this face needn't have one. Such a field tilts a slab's levels, and makes its energy depend on its thickness. So its figures are unreliable, and none is given as a value."], "on_the_method": {"known_error": "None applies, since it gives no value."}}, "run_times": {"this_property": ["The learned potential PET-OMat, first guess at the structure, which DFT may not use (38 atoms): 11 s on 4 vCPUs (AMD EPYC).", "The learned potential PET-OMat, screening and relaxations of candidate slabs, 5 runs: from 1.8 min (at most 128 atoms, 1 face) to 11 min (at most 128 atoms, 9 faces) on 16 vCPUs (AMD EPYC), summing to 31 min.", "r²SCAN single point, 14 runs (cell with vacuum): from 21 s (76 atoms, 9 k-points) to 9.4 min (190 atoms, 24 k-points) on 16 vCPUs (AMD EPYC), summing to 43 min.", "r²SCAN single point, 2 runs (38 atoms): 29 s (30 k-points) and 36 s (36 k-points) on 4 vCPUs (AMD EPYC).", "r²SCAN single point, 3 runs (38 atoms): from 2.1 min (288 k-points) to 7.2 min (360 k-points) on 4 vCPUs, summing to 12 min.", "r²SCAN single point, 2 runs: 18 s (38 atoms, 42 k-points) and 5.3 min (114 atoms, 24 k-points, cell with vacuum) on 16 vCPUs (AMD EPYC).", "r²SCAN single point (38 atoms, 336 k-points): 6 s on one H100 GPU.", "r²SCAN relaxation in a fixed cell, 2 runs (cell with vacuum): 5 s (76 atoms, 4 k-points, 9 steps) and 12 s (114 atoms, 12 k-points, 7 steps) on one H100 GPU.", "r²SCAN relaxation in a fixed cell, 2 runs (cell with vacuum): 96 s (114 atoms, 2 k-points, 10 steps) and 2.3 min (76 atoms, 16 k-points, 8 steps) on 16 vCPUs.", "r²SCAN relaxation in a fixed cell, 7 runs (cell with vacuum): from 68 s (114 atoms, 4 k-points, 6 steps) to 14 min (190 atoms, 12 k-points, 10 steps) on 16 vCPUs (AMD EPYC), summing to 34 min.", "r²SCAN single point with band energies, 3 runs (cell with vacuum): from 3.7 min (114 atoms, 36 k-points, bands at 14 k-points) to 14 min (190 atoms, 24 k-points, bands at 14 k-points) on 16 vCPUs (AMD EPYC), summing to 23 min.", "r²SCAN single point with band energies, 2 runs (38 atoms, bands at 1 k-point): 19 s (16 k-points) and 23 s (3×3×3 k-mesh) on 4 vCPUs (AMD EPYC).", "HSE06 single point (38 atoms, 3×3×3 k-mesh): 25 s on 32 vCPUs (AMD EPYC).", "HSE06 single point, 3 runs (cell with vacuum): from 8.5 min (76 atoms, 9 k-points) to 18 min (114 atoms, 6 k-points) on 16 vCPUs (AMD EPYC), summing to 35 min.", "Together these used 48 vCPU-hours and 24 s of an H100.", "These runs were for 5 cuts of its faces together."]}}